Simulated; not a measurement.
{"formula": "Sc3Ir", "space_group": "Pnma", "property": "optical response and colour of a metal", "method": {"name": "r²SCAN", "program": "dft", "known_error": "In our tests on 21 metals, its reflectance near 633 nm missed the measured one by 4 percentage points in the median, but by 19 to 28 in copper, TiN and AuAl₂, and in an earlier test by 38 in VN."}, "notes": ["The spectrum is that of independent particles, without local fields or spin–orbit coupling. The free electrons' damping isn't calculated, but taken as 0.1 eV. The transitions between bands are smeared by 0.1 eV, and their lifetimes, which would smooth peaks and dips, are left out.", "A reflectance is a flat surface's at normal incidence, and the colour is that of its mirror reflection in daylight. They and ε are means over polarisations. The film is free-standing and has that mean ε, and the sunlight is AM1.5G. The sphere is far smaller than the wavelength, and a value for a range is a mean over photon energy. The dip is the lowest clear local minimum from 390 to 750 nm, and its place is only rough.", "The lowest plasmon is taken as the first energy at which ε₁ rises through zero with an ε₂ under 2, or under 5 if that zero is sharp. The strongest peak of energy loss can lie far higher. Over 8 eV ε₁ often grazes zero, so the plasmon can be many eV wide, and another zero could have counted. Its energy hasn't been tested against measurement."], "caution": "The crystal's structure or ground state is in some doubt; see the notes after the results.", "values": {"unscreened_plasma_energy_of_free_electrons_eV": 1.81, "least_unscreened_plasma_energy_over_polarisations_eV": 1.71, "polarisation_of_plasmon_and_onset": "along b", "lowest_plasmon_eV": 11.98, "interband_onset_eV": null, "reflectance_percent": {"450 nm": 39, "550 nm": 48, "633 nm": 51, "650 nm": 51}, "permittivity_at_633_nm": {"ε1": 0.82, "ε2": 19}, "dip_in_reflectance": {"wavelength_nm": 440, "reflectance_percent": 38}, "interband_ε2": {"0.5 eV": 62, "0.75 eV": 41, "1 eV": 31, "1.25 eV": 22, "1.5 eV": 21, "2 eV": 18, "3 eV": 12, "5 eV": 7.8}, "colour_CIELAB": {"L*": 75, "a*": -1, "b*": 9, "C*": 9}, "sunlight_absorbed_by_an_opaque_piece_percent": 48, "daylight_through_a_10_nm_film_percent": 29, "width_of_hyperbolic_range_eV": 0.0, "absorption_of_a_small_sphere_in_water_um2_per_um3": {"400 to 700 nm": 16, "700 to 1350 nm": 6.1}, "mean_interband_ε2_from_800_to_2500_nm": 33}, "structure": {"cell": {"a": 6.754, "b": 8.358, "c": 6.063}, "sites": [["Sc", "4c", 0.0324, 0.25, 0.1023], ["Sc", "8d", 0.1778, 0.0558, 0.6808], ["Ir", "4c", 0.3965, 0.25, 0.9748]], "relaxed_in": "r²SCAN", "starting_structure": "a calculated one, made by putting other elements into a structure from the Materials Project or the Crystallography Open Database and relaxing it with the learned potential PET-OMat"}, "ground_state": {"method": "r²SCAN", "program": "dft", "energy_above_hull_meV_per_atom": 36, "magnetic_order": "none"}, "notes_on_the_results": {"notes": ["The free electrons' plasma energy is 1.81 eV (1.7 along a, 1.9 along b and 1.8 along c). The plasmon is given for light polarised along b, where the crystal conducts best. That polarisation's ε₁ first rises through zero at 0.13 eV, but with an ε₂ of 221 that is too damped to count as a plasmon. The lowest zero that is sharp, or has little loss, is the plasmon at 11.98 eV.", "Up to 8 eV, the mean ε₂ of the transitions between bands has a local peak of 13 at 3.4 eV. For light polarised along b, the ε₂ of the transitions between bands is already over 1 at 0.3 eV, the lowest energy that is looked at, so no onset is given. A clear window, in which it stays under 1 just above the plasmon, is looked for only where the plasmon lies under 5 eV.", "At 633 nm, by axis, ε is −4.3 + 23i along a, 3.5 + 16i along b and 3.3 + 16i along c. Depending on the polarisation, it reflects 60% along a, 47% along b and 47% along c, a contrast of 13 points.", "Between 0.5 and 5 eV, a small sphere of it in water absorbs with its most prominent peak at 2.68 eV, where its cross-section for each volume is 22 μm² per μm³ and ε is 1.5 + 10i for the polarisation that absorbs most. By 5 eV that cross-section has risen further, to 70. The sphere's plasmon needs ε₁ near −3.5 and a small ε₂.", "From 0.57 eV to 1.51 eV, ε₁ is negative for one polarisation and positive for another, and that is the widest of several such stretches. But to count as hyperbolic it has to be larger in size than ε₂ in both, and no such range is 0.05 eV wide. Within that stretch it comes nearest at 0.88 eV, where ε is 11 + 38i along a, −8.2 + 35i along b and −1.9 + 34i along c.", "The remaining notes are on the crystal's structure and ground state.", "Learned potentials relaxed some other structures of this formula and put them higher, and DFT didn't calculate them, so one may still be lower."]}, "run_times": {"this_property": ["r²SCAN single point with independent-particle optics (16 atoms, 180 k-points, 90-point k-mesh for the optics, 278 bands, k·p interpolation between the k-points): 6.7 min on 4 vCPUs (Intel Xeon)."]}}